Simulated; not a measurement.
{"formula": "Cs2NaErCl6", "space_group": "Fm-3m", "property": "point defect", "of": {"defect": "Cs on Na's site"}, "method": {"name": "DD-RSH-CAM supercell at one k-point, with the atoms held where r²SCAN+rVV10 left them after a search in PBEsol, and corrected for its size", "program": "VASP 6.6.1, with our DFT code for the band gap and the permittivities, and pydefect 0.10.1 for the correction"}, "notes": ["Charges from +2 to −2 were calculated, in a supercell of 50 atoms whose images lie 10.6 Å apart. There, at one mean-value k-point, away from Γ, VASP relaxed 21 defect structures with PBEsol, and then, with r²SCAN+rVV10, the best at each charge that the defect held. A relaxation stops, often at its first step in the second functional, once it is predicted to gain under 4 meV more in the first or 8 meV in the second, and that gain is counted. One that runs out of steps may have up to 50 meV left. The size correction (after Kumagai and Oba) uses a static permittivity of 7.1.", "An electron that might trap itself beside it wasn't sought.", "The remaining notes are on the crystal's structure and ground state.", "Er is calculated as trivalent, with its 4f electrons held in the core, so their moment and levels are left out. Its PAW file is pslibrary's, regenerated with an added f projector that was set by agreement with VASP.", "The gap in r²SCAN+rVV10 is usually too narrow, but the 4f levels that are left out, above all Pr's and Tb's, can really lie inside a wide gap, and make the real one narrower still."], "caution": "Some of these results are doubtful; see the notes after them.", "values": {"stable_charges": null, "transition_levels": null}, "structure": {"cell": {"a": 10.59}, "sites": [["Cs", "8c", 0.25, 0.25, 0.25], ["Na", "4a", 0, 0, 0], ["Er", "4b", 0.5, 0.5, 0.5], ["Cl", "24e", 0.2555, 0, 0]], "relaxed_in": "r²SCAN+rVV10", "starting_structure": "a calculated one from the Materials Project"}, "ground_state": {"method": "r²SCAN+rVV10", "program": "our DFT code", "energy_above_hull_meV_per_atom": 0, "magnetic_order_without_4f_moments": "none"}, "notes_on_the_results": {"notes": ["VASP then ran DD-RSH-CAM on six of the defect's structures and on the perfect cell, with the atoms held. Those are the states that were stable in r²SCAN or might become so, and the hybrid hasn't tested any other charge. The valence-band top is the perfect cell's highest level, moved by r²SCAN's step from its k-point to the true top, and the gap of 8.9 eV is DD-RSH-CAM's by our DFT code. The 4f electrons of Er are held in the core, so any band edge, level or trapping that they would bring is left out. DD-RSH-CAM's share of exact exchange falls from 100% at short range to 37% at long range, which is the inverse of the crystal's electronic permittivity, and is half way between at 0.4 Å.", "Its levels in DD-RSH-CAM aren't settled, since not every run finished soundly.", "Counting from the valence-band top, the study from r²SCAN+rVV10's energies, in HSE06's gap of 6.7 eV, has (+1/0) at 1.78 eV; (0/−1) at 6.45 eV. That puts (+1/0) 4.93 eV and (0/−1) 0.26 eV below HSE06's conduction-band bottom. That study's energy at a charge of +1 isn't plain r²SCAN's, whose self-interaction tends to spread a carrier. The trapped hole's energy is taken from its orbital, as calculated in the same structure without that carrier. Not all of that study's levels are settled.", "These further numbers aren't settled. By DD-RSH-CAM's own states, at +2, +1, 0 and −1, (+2/+1) lies 1.71 eV above the valence-band top, (+1/0) lies 1.96 eV above the valence-band top and (0/−1) lies 0.94 eV below the conduction-band bottom."], "on_the_method": {"known_error": "This sort of defect wasn't checked systematically, but donors' levels deeper than 0.1 eV were 0.4 eV from measured ones on average, and anion vacancies' 0.2 eV."}}, "run_times": {"this_property": ["Our DFT code, r²SCAN DFPT permittivity and Born charges with their ground state (10 atoms, 3×3×3 k-mesh, 4×4×4 k-mesh for the field's response in a reduced basis, 10×10×10 k-mesh for the sum of the electric susceptibility): 3.6 min on 4 vCPUs (AMD EPYC).", "Our DFT code, RPA@r²SCAN dielectric matrix at one q-point with its ground state (10 atoms, 4 k-points, 1,239 empty bands, 150 eV screening cutoff): 28 s on 16 vCPUs (AMD EPYC).", "Our DFT code, DD-RSH-CAM single point (10 atoms, 16 k-points): 19 s on 16 vCPUs (AMD EPYC).", "Our DFT code, r²SCAN single point, 2 runs (10 atoms): 7 s (3×3×3 k-mesh) and 7 s (5×5×5 k-mesh) on 4 vCPUs (AMD EPYC).", "Our DFT code, r²SCAN single point with band energies, 3 runs (10 atoms): from 7 s (3×3×3 k-mesh, bands at 2 k-points) to 10 s (3×3×3 k-mesh, bands at 20 k-points) on 4 vCPUs (AMD EPYC), summing to 26 s.", "Our DFT code, HSE06 single point (10 atoms, 16 k-points): 16 s on 16 vCPUs (AMD EPYC).", "Our DFT code, r²SCAN DFPT Γ-point phonons, permittivity and Born charges with their ground state (10 atoms, 3×3×3 k-mesh, 4×4×4 k-mesh for the field's response in a reduced basis, 10×10×10 k-mesh for the sum of the electric susceptibility): 4.0 min on 4 vCPUs (AMD EPYC).", "pydefect, finite-size charge corrections, 39 runs: 2 to 5 s each on 4 vCPUs, summing to 1.9 min.", "Its runs, timed or not, include those on the perfect crystal, and the semilocal search for the defect's structures."]}}